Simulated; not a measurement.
{"formula": "BaZn2(PO4)2", "space_group": "R-3", "property": "orbital make-up of the electronic states", "method": {"name": "r²SCAN, with Löwdin's projections of the states", "program": "our DFT code", "known_error": "In our tests on 61 crystals, our DFT code and VASP agreed within 0.05 eV on a centre and 1 point on a share nine times in ten, but another choice of orbitals often changes a share by 10 to 60% of itself, and typically moves a centre by 0.1 eV, or by 0.3 for an early metal's d and 0.7 for a metal's p."}, "notes": ["Our DFT code projects the states on free atoms' orbitals, made orthogonal by Löwdin's method, and our own script averages over energy, so counts and shares are approximate.", "A shell's centre is the mean energy of the middle 80% of its filled states, over all its element's atoms, and its marks are the means around their 10% and 90% points. Its count includes its share of the bonds, so a formally empty shell has one too.", "What a shell has below the lowest energy that is counted, as in the 2s bands of N, O and F, is left out, so its count can be short.", "In our tests against measurement (in arXiv:1505.05245 and arXiv:2007.11150), r²SCAN put the d states of Zn and Cd 1.6 to 3.2 eV too high.", "Energies are from the valence-band top, and states are counted down to −12 eV, or −17 for Ba 5p and Zn 3d. A shell may have gaps between its marks, so its centre is a mean and needn't be a level. Weight in a distant band can pull a mark far out, and the centre too.", "The shares of the highest filled and the lowest empty state are means over any states that are degenerate with them. Those within 0.3 eV can differ, since a flatter band nearby can outweigh that state.", "The empty d shell of Ba is projected on for the shares, and not for the counts.", "The d shell of Ba is wide enough to take in part of the neighbours' states, so its weight in the filled states can be too high.", "These states are calculated without spin–orbit coupling, which would split Ba 5p.", "The remaining notes are on the crystal's structure and ground state.", "The gap in r²SCAN is typically 20 to 30% too narrow, by our tests."], "caution": "Some of these results are doubtful; see the notes after them.", "values": {"filled_shells": {"Ba 5p": {"electrons_per_atom": 6.0, "centre_eV": -10.25, "lower_mark_eV": -10.4, "upper_mark_eV": -9.6}, "Zn 3d": {"electrons_per_atom": 10.0, "centre_eV": -4.19, "lower_mark_eV": -5.6, "upper_mark_eV": -2.2}, "P 3p": {"electrons_per_atom": 1.1, "centre_eV": -5.02, "lower_mark_eV": -6.8, "upper_mark_eV": -2.4}, "O 2p": {"electrons_per_atom": 5.2, "centre_eV": -2.85, "lower_mark_eV": -6.7, "upper_mark_eV": -0.5}}, "shares_within_0.3_eV_of_the_valence_band_top_percent": {"O 2p": 88, "Zn 3d": 9, "Ba 5d": 1, "the rest": 1}, "shares_within_0.3_eV_of_the_conduction_band_bottom_percent": {"O 2p": 7, "Ba 5d": 1, "the rest": 92}, "shares_of_the_highest_filled_state_percent": {"O 2p": 85, "Zn 3d": 14, "the rest": 1}, "shares_of_the_lowest_empty_state_percent": {"O 2p": 5, "Ba 5d": 1, "the rest": 94}}, "structure": {"cell": {"a": 4.861, "c": 23.201}, "sites": [["Ba", "3a", 0, 0, 0], ["Zn", "6c", 0, 0, 0.172], ["P", "6c", 0, 0, 0.4255], ["O", "6c", 0, 0, 0.3603], ["O", "18f", 0.013, 0.3093, 0.5525]], "relaxed_in": "r²SCAN", "starting_structure": "a calculated one from the Open Quantum Materials Database"}, "ground_state": {"method": "r²SCAN", "program": "our DFT code", "energy_above_hull_meV_per_atom": 25, "magnetic_order": "none"}, "notes_on_the_results": {"notes": ["The highest energy at which Ba 5p holds most of the states is −10.09 eV, and the next band begins 1.15 eV above that.", "The rest of the states lies in shells that aren't named, such as most elements' outer s, or in no orbital, as between the atoms. At the conduction-band bottom it is so large that the named shells are a poor description. Most metals' empty p shells aren't projected on, so their neighbours' counts and shares take in part of that weight.", "The remaining notes are on the crystal's structure and ground state.", "The crystal lies 25 meV per atom above another structure of this formula, a measured one (COD 8104456) in space group P2_1/c."]}, "run_times": {"this_property": ["Our DFT code, r²SCAN single point with density of states, 2 runs (13 atoms, 6×6×6 k-mesh, 14×14×14 k-mesh for the density of states): 23 to 25 s each on 16 vCPUs (AMD EPYC).", "Of these, the runs added for the analysis of the shells (methods run: r²SCAN) used 6.7 vCPU-minutes.", "Of these, the runs added for the analysis of the band edges (methods run: r²SCAN) used 6.1 vCPU-minutes.", "A calculation may also rest on runs that weren't added for it."]}}